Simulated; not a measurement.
{"formula": "BaSe", "space_group": "Fm-3m", "property": "relaxed structure and ground state", "method": {"name": "revPBE+D3", "program": "dft", "in_general": "The crystal is relaxed with density functional theory in a plane-wave PAW code, using revPBE+D3, with spin. That is revPBE, a GGA functional, with the D3(BJ) correction for dispersion forces. DFT starts from a learned potential's guess (PET-MAD or PET-OMat) where that lies near the starting structure, and from the starting structure too where the guess goes far. A few collinear magnetic orders are tried wherever a moment survives, and the relaxation keeps the starting symmetry unless such an order lowers it. All this is at 0 K, for perfectly ordered crystals, without zero-point energy, spin–orbit coupling or a Hubbard U."}, "values": {"volume_Å3_per_atom": 35.49, "density_g_per_cm3": 5.06, "formation_energy_eV_per_atom": -2.097, "band_gap_eV": 2.06, "least_direct_gap_eV": 2.25, "magnetic_order": "none"}, "structure": {"cell": {"a": 6.573}, "sites": [["Ba", "4a", 0, 0, 0], ["Se", "4b", 0.5, 0.5, 0.5]], "relaxed_in": "revPBE+D3", "starting_structure": "a measured one from the Crystallography Open Database", "before_relaxation": {"space_group": "Fm-3m", "cell": {"a": 6.6}, "sites": [["Ba", "4a", 0, 0, 0], ["Se", "4b", 0.5, 0.5, 0.5]]}}, "measured": ["Measured at an unlisted temperature: a = 6.600 Å (Wyckoff, Crystal Structures, volume 1, 1963; COD 9008601). The relaxed volume is 1.2% smaller."], "notes_on_the_results": {"notes": ["Relaxed BaSe: space group Fm-3m, 2 atoms in the primitive cell, 35.49 Å³ per atom, 5.06 g/cm³", "Neighbours: Ba has 6 Se at 3.29 Å [BaSe₆ octahedron]. Se has 6 Ba at 3.29 Å.", "Formation energy: −2.097 eV per atom, from bcc Ba (space group Im-3m) and trigonal Se (space group P3_121).", "Magnetism: no moments survive from a start with parallel spins.", "Band gap (revPBE+D3): 2.06 eV, indirect, from Γ to X. The least direct gap is 2.25 eV, at X."]}, "run_times": {"this_calculation": ["revPBE+D3 single point (2 atoms, 5×5×5 k-mesh, spin-polarised): 1 s on 4 vCPUs (Intel Xeon).", "revPBE+D3 relaxation, 2 runs (2 atoms): 2 s (5×5×5 k-mesh, 5 steps) and 3 s (8×8×8 k-mesh, 3 steps) on 4 vCPUs (Intel Xeon).", "revPBE+D3 single point with band energies, 3 runs (2 atoms, 5×5×5 k-mesh): from 1 s (bands at 47 k-points) to 1 s (bands at 11 k-points) on 4 vCPUs (Intel Xeon), summing to 3 s.", "s-dftd3, D3 dispersion energies at several volumes (2 atoms): 1 s on 4 vCPUs (AMD EPYC).", "Together these used 40 vCPU-seconds."]}}